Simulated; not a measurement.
{"subject": "Diffusion of one Ru adatom on Cu(110) under 3% of biaxial compression", "series": ["Adatoms on Cu(110) under 3% of biaxial compression, in which the adatom changes", "Ru adatoms on Cu(110), under strain, in which the biaxial strain changes"], "substrate": "The cell has Cu₈₄ and one adatom, in 9.77 × 10.36 Å at 90°, and is 23.1 Å high. It was cut from the fcc crystal (a = 3.561 Å in r²SCAN+rVV10), with close-packed rows along x, and its lowest 36 atoms are held. The clean slab was relaxed in each semilocal method, also from one random shake, which found nothing lower by over 0.02 eV. No other reconstruction was tried, whatever the real face does.", "method": {"r²SCAN+rVV10": "Plane-wave PAW in the DFT code, with a cutoff of 450 eV (the middle of a smooth one), 3 × 3 k-points centred on Γ, Gaussian smearing of 0.15 eV extrapolated to zero, and a dipole correction. Spin is collinear, with a free moment. Each site and saddle is converged to 0.03 eV/Å on DFT's own forces, and each saddle's DFT curvature along its path is negative or nearly zero, unless a doubt says otherwise. Forces had an SCF tolerance of 1e-6 eV an atom, which is looser than the default. Each energy had the default, and the program's search for lower electronic states.", "PBEsol": "Converged in the same way at its own lattice constant (+0.1%), with a cutoff of 420 eV. r²SCAN+rVV10's points didn't give its barriers, so it had a search of its own, from those paths.", "RPBE": "Converged in the same way at its own lattice constant (+3.2%), with a cutoff of 420 eV. Its points began at r²SCAN+rVV10's, and it had no search of its own for other sites or paths.", "search": "The learned potential PET-MAD-S v1.6.0 and then PET-OMat-S v1.0.0, corrected to this case's 21 r²SCAN+rVV10 points, proposed the structures. From 6 unlike places it found 1 site and traced 2 paths between sites, and 2 exchanges with one surface atom, of which DFT followed the lowest if it came within about 0.6 eV of the hops. Every energy here is DFT's, but which sites a saddle joins, and the stability of each point in other directions, rest on that corrected potential.", "left_out": "The energies have no zero-point or thermal part, and no spin–orbit coupling. The cell is neutral, and the surface has no defects but those named."}, "known_errors": ["No measurement on a strained, capped, alloyed or partly covered metal was compared. Against 87 measured barriers on flat faces, mostly of metals, r²SCAN+rVV10's median error is 26% (0.08 eV), more often too high than too low, which misses our mark of 20%. Between cases that share an adatom or a substrate and differ by over 0.1 eV, it has the right order in 169 of 186 pairs, with a mean error of 47% of the mean difference. The measurements have errors too, and those of different laboratories sometimes differ severalfold. On the 67 that all three have, the median errors are 25% in r²SCAN+rVV10, 26% in PBEsol and 19% in RPBE.", "Against 26 measured adsorption energies of metal atoms, nearly all on metals, r²SCAN+rVV10's median error is 26% (0.53 eV; always guessing the measured median gives 15%), and it binds too strongly in 21. That misses our mark of 10%.", "A harder search from other starts, begun on another potential, was made for 24 random cases of this sort. It changed none of 31 barriers by over 0.03 eV, and 2 more had a value in only one of the searches. Rearranged structures are only met by chance, and it met one over 0.1 eV below the usual search's lowest in 1 of those cases. In one its lowest site was 1.6 eV (20%) higher.", "In 15 random cases on flat metals, two more layers with a finer k-mesh and more vacuum changed barriers by a mean of 0.01 eV (2% of their mean size) and at most 0.03 eV, and adsorption energies by a mean of 0.04 eV (1% or less of their mean size) and at most 0.14 eV. In 1 case the larger cell gave no barrier. In one more the two cells' lowest sites were unlike structures, 2.8 eV apart.", "In 11 random cases on flat metals, a wider cell changed barriers by a mean of 0.01 eV (3% of their mean size) and at most 0.07 eV, and adsorption energies by a mean of 0.04 eV (1% of their mean size) and at most 0.11 eV. In one more the two cells' lowest sites were unlike structures, 1.1 eV apart."], "meanings": "An adsorption energy is from the clean slab and the free atom, and is negative where the atom binds. A barrier for hopping is the highest saddle on the lowest route that was found from the adatom's lowest site to a copy of it, less that site's energy. A structure counts as rearranged, and not as a site, if an atom of the slab has left its place, or if the adatom lies over 2 Å below where it would touch the slab from above (by covalent radii). In an exchange the adatom takes a surface atom's place, and that atom becomes the adatom. Its barrier also counts from the lowest site.", "doubts": ["Some of these results are doubtful; see the notes after them."], "energies_eV": {"barrier for hopping, in the easiest direction": {"r²SCAN+rVV10": 0.431, "RPBE": 0.353}, "barrier for hopping, in any other direction": {"r²SCAN+rVV10": 1.862, "PBEsol": 2.266, "RPBE": 1.773}, "barrier for exchange with a surface atom": {"r²SCAN+rVV10": 0.242, "PBEsol": 0.181, "RPBE": 0.168}, "adsorption energy": {"r²SCAN+rVV10": -4.425, "PBEsol": -5.157, "RPBE": -3.725}, "adsorption energy in the rearranged structure": {"r²SCAN+rVV10": -4.6}}, "not_found": ["PBEsol has no barrier for hopping in the easiest direction, as it didn't converge on a saddle at the top of the path."], "agreement_between_methods": ["The barrier for hopping spans 0.078 eV among these 2 methods, or 20% of their mean size.", "The adsorption energy spans 1.432 eV among these 3 methods, or 32% of their mean size.", "Of the easiest hop and exchange, exchange is lower in r²SCAN+rVV10 and RPBE.", "They agree on the sign of each energy that more than one of them gives."], "rates_per_second": {"about": "At 25, 100, 250 and 400 °C, for crossing one copy of that saddle from the site that its barrier counts from, by transition-state theory with no tunnelling or recrossing. Every method takes r²SCAN+rVV10's prefactors, which treat the adatom alone, on a held slab, as a quantum harmonic oscillator. The prefactors haven't been checked against measurements, and an error of 0.1 eV in a barrier changes a rate 49-fold at 25 °C and 5.6-fold at 400 °C.", "hopping, in the easiest direction": {"prefactor": "2.6e12, 2.6e12, 2.6e12, 2.6e12 (from vibrations of 2.8, 4.6 and 4.8 THz at the site, and 4.6 and 5.2 THz across the saddle)", "r²SCAN+rVV10": "1.4e5, 4.0e6, 1.9e8, 1.6e9", "RPBE": "2.8e6, 4.5e7, 1.0e9, 6.0e9", "fastest_over_slowest": "21, 11, 5.6, 3.8"}, "hopping, in any other direction": {"prefactor": "5.4e12, 5.4e12, 5.3e12, 5.3e12 (from vibrations of 2.8, 4.6 and 4.8 THz at the site, and 2.6 and 4.5 THz across the saddle)", "r²SCAN+rVV10": "1.8e-19, 3.8e-13, 6.1e-6, 6.1e-2", "PBEsol": "2.7e-26, 1.3e-18, 7.9e-10, 5.7e-5", "RPBE": "5.8e-18, 6.1e-12, 4.4e-5, 2.8e-1", "fastest_over_slowest": "2.2e8, 4.6e6, 5.6e4, 4.9e3"}, "exchange with a surface atom": {"prefactor": "2.6e12, 2.6e12, 2.6e12, 2.6e12 (assumed to be that for hopping in the easiest direction, so these rates may be tenfold off or more)", "note": "The barrier is under 3 kT from 400 °C in RPBE. The motion is then no longer by separate hops, and the rate is only a scale.", "r²SCAN+rVV10": "2.1e8, 1.4e9, 1.2e10, 4.1e10", "PBEsol": "2.3e9, 9.5e9, 4.7e10, 1.2e11", "RPBE": "3.8e9, 1.4e10, 6.3e10, 1.5e11", "fastest_over_slowest": "18, 10, 5.2, 3.6"}}, "routes_in_r²SCAN+rVV10": {"barrier for hopping, in the easiest direction": "The route runs along the close-packed rows. On the corrected potential the route has 1 move, of 2.4 Å, and advances by (-2.4, 0.0) Å.", "barrier for hopping, in any other direction": "The route runs across the close-packed rows. On the corrected potential the route has 1 move, of 3.5 Å, and advances by (0.0, -3.5) Å.", "barrier for exchange with a surface atom": "On the corrected potential the Cu atom that is pushed out ends 4.3 Å from where the adatom was, across the close-packed rows."}, "sites_and_saddles_in_r²SCAN+rVV10": {"lowest site": {"place": "a hollow of the trough", "nearest_neighbours_A": "1 Cu at 2.48, 4 Cu at 2.49", "height_over_the_clean_slab's_outermost_atom_A": 1.23, "most_displaced_atom_of_the_slab": "Cu, by 0.09 Å", "adatom's_Bader_charge_e": -0.04, "adatom's_Hirshfeld_moment_muB": 2.2, "cell's_moment_muB": 2.21, "change_in_the_work_function_eV": -0.14, "atoms_around_the_adatom_A": "Ru 0.00 0.00 0.00; Cu 0.00 0.00 -2.48; Cu -1.23 1.80 -1.19; Cu 1.23 1.81 -1.19; Cu 1.23 -1.81 -1.19; Cu -1.23 -1.81 -1.19; Cu 2.43 0.00 -2.36; Cu -2.43 0.00 -2.36"}, "saddle of the hop in the easiest direction": {"energy_over_the_lowest_site_eV": 0.431, "place": "a long bridge, in the trough", "nearest_neighbours_A": "2 Cu at 2.36, 2 Cu at 2.59", "height_over_the_clean_slab's_outermost_atom_A": 1.16, "most_displaced_atom_of_the_slab": "Cu, by 0.36 Å", "adatom's_Bader_charge_e": -0.06, "adatom's_Hirshfeld_moment_muB": 2.17, "cell's_moment_muB": 2.35, "change_in_the_work_function_eV": -0.13, "adatom's_rough_share_of_the_motion_along_the_path": 0.86, "atoms_around_the_adatom_A": "Ru 0.00 0.00 0.00; Cu 0.00 2.08 -1.12; Cu 0.00 -2.08 -1.12; Cu -1.18 0.00 -2.30; Cu 1.19 0.00 -2.30; Cu -2.39 1.71 -1.08; Cu -2.39 -1.71 -1.08; Cu 2.39 1.71 -1.08; Cu 2.39 -1.71 -1.08; Cu 0.00 1.73 -3.68; Cu 0.00 -1.73 -3.68"}, "saddle of the hop in another direction": {"energy_over_the_lowest_site_eV": 1.862, "place": "a short bridge, on a row", "nearest_neighbours_A": "2 Cu at 2.40", "height_over_the_clean_slab's_outermost_atom_A": 2.03, "most_displaced_atom_of_the_slab": "Cu, by 0.05 Å", "adatom's_Bader_charge_e": 0.06, "adatom's_Hirshfeld_moment_muB": 2.94, "cell's_moment_muB": 3.15, "change_in_the_work_function_eV": -0.26, "adatom's_rough_share_of_the_motion_along_the_path": 0.96, "atoms_around_the_adatom_A": "Ru 0.00 0.00 0.00; Cu -1.26 0.00 -2.04; Cu 1.27 0.00 -2.04; Cu 0.00 -1.72 -3.23; Cu 0.00 1.73 -3.23; Cu -1.22 -3.42 -2.00; Cu 1.22 -3.42 -2.00; Cu -1.22 3.43 -2.00; Cu 1.22 3.43 -2.00; Cu -3.67 0.00 -2.02; Cu 3.67 0.00 -2.02"}, "saddle of the exchange": {"energy_over_the_lowest_site_eV": 0.242, "nearest_neighbours_A": "2 Cu at 2.43, 1 Cu at 2.45, 1 Cu at 2.52, 1 Cu at 2.67, 1 Cu at 2.74", "height_over_the_clean_slab's_outermost_atom_A": 1.02, "most_displaced_atom_of_the_slab": "Cu, by 0.92 Å, with its neighbours 1 Cu at 2.36, 1 Cu at 2.37, 1 Ru at 2.45, 1 Cu at 2.47, 1 Cu at 2.56, 1 Cu at 2.65 Å", "adatom's_Bader_charge_e": -0.1, "adatom's_Hirshfeld_moment_muB": 1.95, "cell's_moment_muB": 1.93, "change_in_the_work_function_eV": -0.02, "adatom's_rough_share_of_the_motion_along_the_path": 0.37, "atoms_around_the_adatom_A": "Ru 0.00 0.00 0.00; Cu 0.62 0.21 -2.34; Cu -0.65 2.13 -0.98; Cu -0.65 -2.30 -0.55; Cu 1.75 -1.53 -0.97; Cu -1.75 0.14 -2.01; Cu 1.77 1.86 -0.94; Cu -2.99 -1.61 -0.93; Cu -3.05 1.96 -0.98; Cu 3.07 0.18 -2.19; Cu -0.60 -1.51 -3.55; Cu 0.63 -3.26 -2.31; Cu -0.61 1.95 -3.52"}, "end of the exchange": {"nearest_neighbours_A": "1 Cu at 2.47, 1 Cu at 2.49, 1 Cu at 2.50, 2 Cu at 2.52, 1 Cu at 2.53, 1 Cu at 2.55, 1 Cu at 2.67", "height_over_the_clean_slab's_outermost_atom_A": 0.16, "most_displaced_atom_of_the_slab": "Cu, by 2.54 Å, with its neighbours 1 Cu at 2.39, 1 Cu at 2.42, 1 Cu at 2.43, 1 Cu at 2.47, 1 Ru at 2.49 Å", "place": "in the place of the atom that it pushed out", "adatom's_Bader_charge_e": -0.11, "adatom's_Hirshfeld_moment_muB": 1.45, "cell's_moment_muB": 1.57, "change_in_the_work_function_eV": 0.06, "atoms_around_the_adatom_A": "Ru 0.00 0.00 0.00; Cu 2.47 -0.01 -0.14; Cu -1.39 -1.78 1.04; Cu -2.50 0.05 -0.10; Cu -1.22 1.70 -1.38; Cu 1.22 -1.76 -1.34; Cu 1.23 1.72 -1.39; Cu -1.23 -1.76 -1.38; Cu 0.00 -0.03 -2.67; Cu 0.00 3.40 -0.15; Cu -0.02 -3.50 -0.09; Cu -2.45 -0.03 -2.67; Cu 2.44 -0.04 -2.68"}}, "in_the_other_searches": {"PBEsol": {"lowest site": {"place": "a hollow of the trough", "nearest_neighbours_A": "1 Cu at 2.44, 4 Cu at 2.45", "size_of_the_adatom's_moment_muB": 1.35}}}, "clean_surface": {"work_function_eV": {"r²SCAN+rVV10": 4.35, "PBEsol": 4.4, "RPBE": 4.12}, "top_layer's_d_band_centre_from_the_Fermi_level_eV": {"r²SCAN+rVV10": {"Cu": -2.53}}}, "free_atom": {"moment_muB": {"r²SCAN+rVV10": 4.0, "PBEsol": 4.0, "RPBE": 4.0}}, "notes_on_the_results": {"doubts": ["The search met a structure in which the atom has gone beneath the surface, or displaced or reacted with its atoms, and which is 0.17 eV lower in r²SCAN+rVV10 and 0.42 eV lower in PBEsol. So any barriers are those of a metastable adatom. In r²SCAN+rVV10 that structure is the exchange's end."]}, "run_times": ["r²SCAN+rVV10 relaxation of a bulk metal in the DFT code (1 atoms): 8 s on 8 vCPUs (AMD EPYC).", "r²SCAN+rVV10 relaxation of a clean slab (84 atoms): 511 s on 16 vCPUs (AMD EPYC).", "search for sites and paths on the learned potential PET-MAD-S v1.6.0 (85 atoms): 190 s on 8 vCPUs (AMD EPYC).", "r²SCAN+rVV10 single points that steer the search in the DFT code, 3 runs (85 atoms): 381 to 433 s each on 16 vCPUs (AMD EPYC, AMD EPYC 9755, Intel Xeon).", "search for sites and paths on the learned potential PET-OMat-S v1.0.0, corrected to the DFT points so far, 15 runs (85 atoms): 85 to 273 s each on 8 vCPUs (AMD EPYC, Intel Xeon).", "r²SCAN+rVV10 points that settle a minimum, and its search for lower states, in the DFT code, 2 runs (85 atoms): 368 to 782 s each on 16 vCPUs (AMD EPYC, AMD EPYC 9755).", "r²SCAN+rVV10 points that settle a saddle, and its search for lower states, in the DFT code, 3 runs (85 atoms): 768 to 1,738 s each on 16 vCPUs (AMD EPYC 9755, AMD EPYC 9R45, Intel Xeon 6975P-C).", "r²SCAN+rVV10 single point of a clean slab, with the search for lower states, in the DFT code (84 atoms): 800 s on 16 vCPUs (AMD EPYC).", "r²SCAN+rVV10 states of a free atom in the DFT code (1 atoms): 40 s on 8 vCPUs (AMD EPYC).", "r²SCAN+rVV10 single points for the adatom's vibrations in the DFT code, 3 runs (85 atoms): 704 to 1,037 s each on 16 vCPUs (AMD EPYC, Intel Xeon).", "PBEsol relaxation of a bulk metal in the DFT code (1 atoms): 7 s on 8 vCPUs (AMD EPYC).", "PBEsol relaxation of a clean slab, 2 runs (84 atoms): 38 to 407 s each on 16 vCPUs (Intel Xeon).", "PBEsol single point of a clean slab, with the search for lower states, in the DFT code (84 atoms): 238 s on 16 vCPUs (AMD EPYC).", "PBEsol states of a free atom in the DFT code (1 atoms): 14 s on 8 vCPUs (AMD EPYC).", "PBEsol points that settle a minimum, and its search for lower states, in the DFT code, 2 runs (85 atoms): 372 to 891 s each on 16 vCPUs (Intel Xeon, Intel Xeon 6975P-C).", "PBEsol points that settle a saddle, and its search for lower states, in the DFT code, 5 runs (85 atoms): 273 to 1,402 s each on 16 vCPUs (AMD EPYC, AMD EPYC 9755, Intel Xeon).", "PBEsol single points that steer the search in the DFT code (85 atoms): 427 s on 16 vCPUs (Intel Xeon).", "RPBE relaxation of a bulk metal in the DFT code (1 atoms): 6 s on 8 vCPUs (AMD EPYC).", "RPBE relaxation of a clean slab, 2 runs (84 atoms): 22 to 521 s each on 16 vCPUs (AMD EPYC, Intel Xeon).", "RPBE single point of a clean slab, with the search for lower states, in the DFT code (84 atoms): 299 s on 16 vCPUs (AMD EPYC).", "RPBE states of a free atom in the DFT code (1 atoms): 16 s on 8 vCPUs (AMD EPYC).", "RPBE points that settle a minimum, and its search for lower states, in the DFT code (85 atoms): 665 s on 16 vCPUs (Intel Xeon).", "RPBE points that settle a saddle, and its search for lower states, in the DFT code, 3 runs (85 atoms): 559 to 1,012 s each on 16 vCPUs (AMD EPYC, Intel Xeon, Intel Xeon 6975P-C).", "r²SCAN+rVV10 points that settle a saddle, and its search for lower states, in the DFT code (85 atoms): 59 s on one H100.", "PBEsol points that settle a saddle, and its search for lower states, in the DFT code, 3 runs (85 atoms): 41 to 88 s each on one H100.", "PBEsol single points that steer the search in the DFT code (85 atoms): 11 s on one H100.", "PBEsol points that settle a minimum, and its search for lower states, in the DFT code (85 atoms): 35 s on one H100.", "RPBE points that settle a saddle, and its search for lower states, in the DFT code (85 atoms): 38 s on one H100."]}